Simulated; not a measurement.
{"formula": "SrLa2Se3", "space_group": "Immm", "property": "optical response and colour of a metal", "method": {"name": "r²SCAN+rVV10", "program": "dft", "known_error": "In our tests on 21 metals, its reflectance near 633 nm missed the measured one by 4 percentage points in the median, but by 19 to 28 in copper, TiN and AuAl₂, and in an earlier test by 38 in VN."}, "notes": ["The spectrum is that of independent particles, without local fields or spin–orbit coupling. The free electrons' damping isn't calculated, but taken as 0.1 eV. The transitions between bands are smeared by 0.1 eV, and their lifetimes, which would smooth peaks and dips, are left out.", "A reflectance is a flat surface's at normal incidence, and the colour is that of its mirror reflection in daylight. They and ε are means over polarisations. The film is free-standing and has that mean ε, and the sunlight is AM1.5G. The sphere is far smaller than the wavelength, and a value for a range is a mean over photon energy. The dip is the lowest clear local minimum from 390 to 750 nm, and its place is only rough.", "r²SCAN+rVV10 misplaces the f levels of La, so the transitions from or to them are unreliable.", "The lowest plasmon is taken as the first energy at which ε₁ rises through zero with an ε₂ under 2, or under 5 if that zero is sharp. The strongest peak of energy loss can lie far higher. Over 8 eV ε₁ often grazes zero, so the plasmon can be many eV wide, and another zero could have counted. Its energy hasn't been tested against measurement."], "caution": "The crystal's structure or ground state is in some doubt; see the notes after the results.", "structure": {"cell": {"a": 4.301, "b": 6.117, "c": 13.062}, "sites": [["Sr", "2a", 0, 0, 0], ["La", "4i", 0, 0, 0.3344], ["Se", "2d", 0.5, 0, 0.5], ["Se", "4j", 0.5, 0, 0.167]], "relaxed_in": "r²SCAN+rVV10", "starting_structure": "a calculated one from the Alexandria database"}, "values": {"unscreened_plasma_energy_of_free_electrons_eV": 4.25, "least_unscreened_plasma_energy_over_polarisations_eV": 3.48, "polarisation_of_plasmon_and_onset": "along a", "lowest_plasmon_eV": 11.32, "interband_onset_eV": null, "reflectance_percent": {"450 nm": 7, "550 nm": 20, "633 nm": 22, "650 nm": 21}, "permittivity_at_633_nm": {"ε1": 0.81, "ε2": 3.6}, "dip_in_reflectance": {"wavelength_nm": 450, "reflectance_percent": 7}, "interband_ε2": {"0.5 eV": 24, "0.75 eV": 8.4, "1 eV": 2.5, "1.25 eV": 1.5, "1.5 eV": 1.5, "2 eV": 3.4, "3 eV": 0.8, "5 eV": 7.5}, "colour_CIELAB": {"L*": 50, "a*": 1, "b*": 29, "C*": 29}, "sunlight_absorbed_by_an_opaque_piece_percent": 55, "daylight_through_a_10_nm_film_percent": 74, "width_of_hyperbolic_range_eV": 0.0, "absorption_of_a_small_sphere_in_water_um2_per_um3": {"400 to 700 nm": 18, "700 to 1350 nm": 29}, "mean_interband_ε2_from_800_to_2500_nm": 6.5}, "ground_state": {"method": "r²SCAN+rVV10", "program": "dft", "energy_above_hull_meV_per_atom": 38, "magnetic_order": "none"}, "notes_on_the_results": {"notes": ["The free electrons' plasma energy is 4.25 eV (4.6 along a, 4.6 along b and 3.5 along c). The plasmon is given for light polarised along a, where the crystal conducts best. That polarisation's ε₁ first rises through zero at 1.72 eV, but with an ε₂ of 2.1 that is too damped to count as a plasmon. With such a loss a zero counts only if its width is under a fifth of its energy, and this one's width is 0.35 eV. The lowest zero that is sharp, or has little loss, is the plasmon at 11.32 eV.", "Up to 8 eV, the mean ε₂ of the transitions between bands has local peaks of 24 at 0.5 eV, 3.3 at 2.0 eV and 8.2 at 5.5 eV. For light polarised along a, the ε₂ of the transitions between bands is already over 1 at 0.3 eV, the lowest energy that is looked at, so no onset is given. But it falls under 1 higher up. Counting only energies below 5 eV, it stays there longest from 2.83 eV, and that stretch ends at 3.58 eV. A clear window, in which it stays under 1 just above the plasmon, is looked for only where the plasmon lies under 5 eV.", "At 633 nm, by axis, ε is 1.1 + 4.0i along a, 0.18 + 4.1i along b and 1.1 + 2.6i along c. Depending on the polarisation, it reflects 23% along a, 27% along b and 15% along c, a contrast of 12 points.", "Between 0.5 and 5 eV, a small sphere of it in water absorbs with its most prominent peak at 1.45 eV, where its cross-section for each volume is 77 μm² per μm³ and ε is −3.6 + 1.7i for the polarisation that absorbs most. The sphere's plasmon needs ε₁ near −3.5 and a small ε₂.", "From 6.83 eV to 7.54 eV, ε₁ is negative for one polarisation and positive for another, and that is the widest of several such stretches. But to count as hyperbolic it has to be larger in size than ε₂ in both, and no such range is 0.05 eV wide. Within that stretch it comes nearest at 7.08 eV, where ε is 0.92 + 7.2i along a, −0.75 + 6.0i along b and 0.54 + 6.5i along c.", "The remaining notes are on the crystal's structure and ground state.", "Another structure of this formula, one from OQMD in space group P-3m1, lies 20 meV per atom below the crystal."]}, "run_times": {"this_property": ["r²SCAN+rVV10 single point with independent-particle optics (6 atoms, 360 k-points, 180-point k-mesh for the optics, 119 bands, k·p interpolation between the k-points): 2.2 min on 4 vCPUs (Intel Xeon)."]}}